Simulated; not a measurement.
{"formula": "BaSiO3", "space_group": "R-3m", "property": "point defect", "of": {"defect": "C on O's site", "site": ["O", "9e", 0.5, 0, 0]}, "method": {"name": "HSE06 supercell at one k-point, with the atoms held where r²SCAN left them after a search in PBEsol, and corrected for its size", "program": "VASP 6.6.1, with our DFT code for the band gap and the permittivities, and pydefect 0.10.1 for the correction"}, "notes": ["The remaining notes are on the crystal's structure and ground state.", "A real form can lie above another if it is made at high pressure or temperature. DFT can also misrank two forms, as r²SCAN puts rutile above anatase, and hcp Co above bcc.", "The gap in r²SCAN is typically 20 to 30% too narrow, by our tests."], "caution": "Some of these results are doubtful; see the notes after them.", "values": {"host_band_gap_eV": 5.31, "stable_charges": [4, 2, 0, -1, -2], "further_charges_may_be_stable": true, "transition_levels": [{"charges": "+4/+2", "above_valence_band_eV": 1.81, "below_conduction_band_eV": 3.5}, {"charges": "+2/0", "above_valence_band_eV": 2.36, "below_conduction_band_eV": 2.95}, {"charges": "0/-1", "above_valence_band_eV": 2.75, "below_conduction_band_eV": 2.56}, {"charges": "-1/-2", "above_valence_band_eV": 3.31, "below_conduction_band_eV": 2.0}]}, "structure": {"cell": {"a": 5.552, "c": 19.967}, "sites": [["Ba", "3a", 0, 0, 0], ["Ba", "6c", 0, 0, 0.2135], ["Si", "3b", 0, 0, 0.5], ["Si", "6c", 0, 0, 0.3806], ["O", "9e", 0.5, 0, 0], ["O", "18h", 0.1413, 0.8587, 0.5583]], "relaxed_in": "r²SCAN", "starting_structure": "a calculated one from the Materials Project"}, "ground_state": {"method": "r²SCAN", "program": "our DFT code", "energy_above_hull_meV_per_atom": 256, "magnetic_order": "none"}, "notes_on_the_results": {"notes": ["Charges from +4 to −2 were calculated, in a supercell of 90 atoms whose images lie 10.8 Å apart. There, at one mean-value k-point, away from Γ, VASP relaxed 25 defect structures with PBEsol, and then, with r²SCAN, the best at each charge that the defect held. A relaxation stops, often at its first step in the second functional, once it is predicted to gain under 4 meV more in the first or 8 meV in the second, and that gain is counted. One that runs out of steps may have up to 50 meV left. The size correction (after Kumagai and Oba) uses a static permittivity of 17 to 27 by axis. Of two sites it is on the one that is lowest at a charge of −2, by 1.80 eV in PBEsol. Its other charges were started only there, and on another site its levels may differ.", "VASP then ran HSE06 on seven of the defect's structures and on the perfect cell, with the atoms held. Those are the states that were stable in r²SCAN or might become so, and the hybrid hasn't tested any other charge. The valence-band top is the perfect cell's highest level, moved by r²SCAN's step from its k-point to the true top, and the gap of 5.3 eV is HSE06's by our DFT code.", "As the Fermi level rises through the gap, the defect's charge goes from +4 to +2, then 0, then −1, then −2. (+4/+2) lies 1.81 eV above the valence-band top and 3.50 eV below the conduction-band bottom. It takes more than one electron at once (negative U), and there the charge +3 lies 0.32 eV higher. (+2/0) lies 2.36 eV above the valence-band top and 2.95 eV below the conduction-band bottom. It takes more than one electron at once (negative U), and there the charge +1 lies 1.44 eV higher. (0/−1) lies 2.75 eV above the valence-band top and 2.56 eV below the conduction-band bottom. (−1/−2) lies 3.31 eV above the valence-band top and 2.00 eV below the conduction-band bottom.", "Counting from the valence-band top, the study from r²SCAN's energies, in the same gap, has (+4/+2) at 1.71 eV; (+2/0) at 2.20 eV; (0/−1) at 2.90 eV; (−1/−2) at 3.50 eV.", "At a charge of −2, it has 2 Si at 1.74 Å, where O had 2 Si at 1.86 Å. At a charge of −1, with one unpaired electron and 66% of the atoms' spin on one C, it has 2 Si at 1.83 Å, where O had 2 Si at 1.86 Å. At a charge of 0, with two unpaired electrons and 70% of the atoms' spin on one C, it has 2 Si at 1.94 Å and 2 Ba at 2.81 Å, where O had 2 Si at 1.86 Å and 2 Ba at 2.78 Å. At a charge of +2, it has 2 O at 1.51 Å and 1 Si at 1.79 Å, where O had 2 Si at 1.86 Å (of which 1 Si is now 3.29 Å away), and lies 1.3 Å off the site. At a charge of +4, it has 2 O at 1.28 Å and 1 Si at 1.96 Å, where O had 2 Si at 1.86 Å (of which 1 Si is now 2.39 Å away), and lies 0.5 Å off the site, and one O atom has moved 2.6 Å towards the defect's site.", "No charge more positive than +4 was calculated, though it may reach one, so a level may be missing. Each charge's spin was chosen at a k-point that splits degenerate levels, and in PBEsol unless another came close there, so a higher one may be the true one. Only the nearest neighbours are listed, so longer bonds may be left out.", "HSE06 often makes so wide a gap too narrow, by a few tenths of an eV or, in the widest, by over 2 eV, so levels may lie further from one edge or both than is given, and one just inside the true gap may be missed.", "The remaining notes are on the crystal's structure and ground state.", "The crystal lies 256 meV per atom above another structure of this formula, one from the Materials Project in space group C2/c."], "on_the_method": {"known_error": "Only two deep acceptors' levels were checked, which were 0.06 and 0.13 eV deeper than measured."}}, "run_times": {"this_property": ["Our DFT code, r²SCAN single point (15 atoms, 4×4×4 k-mesh): 9 s on 4 vCPUs (AMD EPYC).", "Our DFT code, HSE06 single point with band energies (15 atoms, 36 k-points, bands at 1 k-point): 25 s on 16 vCPUs (AMD EPYC).", "Our DFT code, r²SCAN single point with band energies (15 atoms, 128 k-points, bands at 4 k-points): 8 s on 4 vCPUs (AMD EPYC).", "Our DFT code, r²SCAN DFPT Γ-point phonons, permittivity and Born charges with their ground state (15 atoms, 4×4×4 k-mesh, further k-points of its own for the field's response): 27 s on 16 vCPUs (AMD EPYC).", "pydefect, finite-size charge corrections, 33 runs: 2 to 4 s each on 4 vCPUs (AMD EPYC), summing to 88 s.", "Its runs, timed or not, include those on the perfect crystal, and the semilocal search for the defect's structures."]}}